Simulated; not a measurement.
{"series": "desorption of a radical, as the reaction changes (crystal: AlAs; face: (110); cover of the other sites: none; other atom's group: nothing; at a surface Al atom)", "what_changes": "the reaction", "about": "These values are gathered from the members' own records, and the series may have further members that aren't given here. A pair of members is compared in the methods that have both. The methods disagree on it if two put it in opposite orders, each by more than any stated margin, and it's otherwise too close to tell if one is within that margin. Signs are counted likewise. A percentage is null where the mean size is within the margin. Agreement between methods doesn't show that they're right.", "quantities": [{"quantity": "the desorption energy, in eV", "methods_and_checks": ["Plane-wave PAW DFT on slabs in the DFT code, with no zero-point terms. A learned potential proposed the structures, r²SCAN+rVV10 converged them, and any other method is a single point on those. Too few measurements were found to check this sort of step. Against the measured barrier to methyl's desorption from GaAs(001), whose face and coverage needn't be ours, r²SCAN+rVV10 was 0.37 eV too low (19% of its size). On the same structures the error was 0.26 eV (13%) in HSE06-D3(BJ), 0.36 eV (18%) in rev-vdW-DF2, 0.74 eV (38%) in RPBE. RPBE has no dispersion term, so can put a state that dispersion binds, as it does a large adsorbed molecule, far too high. The methods' agreement is therefore also counted without it."], "members": [{"member": "CH₃* → CH₃(g)", "r²SCAN+rVV10": 1.5, "HSE06-D3(BJ)": 1.59, "rev-vdW-DF2": 1.59, "RPBE": 1.2}, {"member": "Cl* → Cl(g)", "r²SCAN+rVV10": 3.18, "HSE06-D3(BJ)": 3.12, "rev-vdW-DF2": 3.08, "RPBE": 2.71}, {"member": "C₂H₅* → C₂H₅(g)", "r²SCAN+rVV10": 1.26, "HSE06-D3(BJ)": 1.38, "rev-vdW-DF2": 1.36, "RPBE": 0.87}, {"member": "H* → H(g)", "r²SCAN+rVV10": 1.65, "HSE06-D3(BJ)": 1.54, "rev-vdW-DF2": 1.72, "RPBE": 1.49}], "agreement": {"margin": 0.03, "all methods but RPBE": {"on_each_member's_sign": {"agree": 4, "disagree": 0}, "on_each_pair's_order": {"agree": 5, "disagree": 1}}, "all methods": {"on_each_member's_sign": {"agree": 4, "disagree": 0}, "on_each_pair's_order": {"agree": 5, "disagree": 1}}, "HSE06-D3(BJ) against r²SCAN+rVV10": {"on_each_member's_sign": {"agree": 4, "disagree": 0}, "on_each_pair's_order": {"agree": 5, "disagree": 1}, "mean_difference": 0.01, "mean_absolute_difference_as_percent_of_the_mean_size": 5.0, "mean_absolute_difference_in_changes_between_members_as_percent_of_their_mean_size": 14.2}, "rev-vdW-DF2 against r²SCAN+rVV10": {"on_each_member's_sign": {"agree": 4, "disagree": 0}, "on_each_pair's_order": {"agree": 6, "disagree": 0}, "mean_difference": 0.04, "mean_absolute_difference_as_percent_of_the_mean_size": 4.7, "mean_absolute_difference_in_changes_between_members_as_percent_of_their_mean_size": 10.5}, "RPBE against r²SCAN+rVV10": {"on_each_member's_sign": {"agree": 4, "disagree": 0}, "on_each_pair's_order": {"agree": 6, "disagree": 0}, "mean_difference": -0.33, "mean_absolute_difference_as_percent_of_the_mean_size": 17.4, "mean_absolute_difference_in_changes_between_members_as_percent_of_their_mean_size": 17.3}}}]}